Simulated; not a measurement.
{"formula": "LaZn13", "space_group": "Fm-3c", "property": "pair of antisites", "of": {"defect": "La and Zn on each other's sites", "ends_as": "another defect, in which an exchanged atom lies far from the site that it was given", "charge": 0}, "method": {"name": "r²SCAN supercell, relaxed in a fixed cell", "program": "dft", "known_error": "It wasn't checked against measurement; in our tests larger cells changed it by up to 0.52 eV, and may change it by more where the two atoms aren't neighbours or leave their sites."}, "notes": ["Two nearby atoms of unlike elements, from among La and Zn, were exchanged in a supercell of 56 atoms that repeats every 8.5 Å, and all atoms were relaxed in the fixed cell.", "An element's sites are numbered in the order in which the structure lists them."], "caution": "Some of these results are doubtful; see the notes after them.", "structure": {"cell": {"a": 12.05}, "sites": [["La", "8a", 0.25, 0.25, 0.25], ["Zn", "8b", 0, 0, 0], ["Zn", "96i", 0, 0.1206, 0.1785]], "relaxed_in": "r²SCAN", "starting_structure": "a calculated one from the Materials Project"}, "values": {"energy_to_exchange_two_nearby_atoms_eV": 2.58}, "ground_state": {"method": "r²SCAN", "program": "dft", "energy_above_hull_meV_per_atom": 0, "magnetic_order": "none"}, "notes_on_the_results": {"notes": ["The cheapest pair that stays exchanged is La–Zn1 (5.22 Å), whose exchange takes 2.58 eV.", "The exchanged Zn ends 1.5 Å and the exchanged La ends 1.5 Å from the site that it was given, so the energy is that of what the swap turns into, and not of a plain pair of antisites. The distances that shorten by 0.4 Å or more, to under 3.6 Å, are 3 La–Zn from 4.14 to 3.28 Å, 6 Zn–Zn from 3.50 to 2.51 Å, 3 La–Zn from 4.14 to 3.58 Å, 6 Zn–Zn from 3.50 to 2.78 Å, 3 Zn–Zn from 6.03 to 2.75 Å, 3 Zn–Zn from 3.56 to 2.86 Å and 12 more, which may include new bonds. In all, 4 Zn and 1 La move by 1.5 to 1.9 Å.", "The final run's finer k-points lowered the swap's energy by 0.09 eV, which is included. One Zn lies 6.6 Å away, about as far as the supercell reaches, yet its bond to one Zn, which is 5.1 Å from the defect, goes from 2.91 to 3.05 Å. So the distortion may be that of the defect and its copies together, and a lone one's may differ. A learned potential (PET-OMat) gave DFT its first guesses, and found no other low minimum by pushing the atoms around this pair, leaving aside any in which it goes back. Also relaxed: La–Zn2 (5.46 Å), 1.33 eV higher. La–Zn2 (3.50 Å) and another La–Zn2 (3.50 Å) don't count, since on relaxing one of the two atoms goes back to its own site."]}, "run_times": {"this_property": ["The learned potential PET-OMat, relaxations of a supercell with an antisite pair, 2 runs (56 atoms, 2 defect positions): 57 to 77 s each on 16 vCPUs (AMD EPYC).", "r²SCAN relaxation in a fixed cell, 5 runs (56 atoms, 25 k-points): from 19 s (5 steps) to 11 min (35 steps) on 16 vCPUs, summing to 15 min.", "r²SCAN single point, 3 runs: from 32 s (28 atoms, 400 k-points) to 8.4 min (56 atoms, 200 k-points) on 16 vCPUs, summing to 10 min.", "r²SCAN single point (28 atoms, 50 k-points): 22 s on 4 vCPUs (Intel Xeon).", "Together these used 7.3 vCPU-hours.", "Its runs, timed or not, include those on the perfect crystal."]}}